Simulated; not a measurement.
{"formula": "Li3Mn2O5", "space_group": "P-1", "property": "effective masses", "method": {"name": "r²SCAN+U without spin–orbit coupling or phonons, as the bare bands' conductivity masses, averaged over each edge's carriers at 300 K", "program": "The DFT code and BoltzTraP2 26.3.1"}, "notes": ["A carrier's mass is the harmonic mean over directions.", "The distance to the next band is the least at one k-point, among the states within 0.1 eV of the edge.", "The moments are held in their order, which a real crystal may have lost at 300 K. Another order, even of nearly the same energy, can halve or double a heavy mass.", "Values are capped at 50 mₑ. A heavier mass is only rough, and the interpolation's noise can make it far too light.", "These masses can depend strongly on the U, and with the same U two codes differed by a quarter in one of our tests. Real carriers in such a crystal may hop as small polarons, which are left out.", "The remaining notes are on the crystal's structure and ground state.", "In our tests on oxides, the gap in r²SCAN with a U missed measured ones by 0.5 eV on average, and was about as often too wide as too narrow.", "r²SCAN+U can choose the wrong magnetic order, or give one to a crystal that really has none."], "caution": "Some of these results are doubtful; see the notes after them.", "structure": {"cell": {"a": 5.184, "b": 5.858, "c": 6.398, "alpha": 104.52, "beta": 95.29, "gamma": 110.15}, "sites": [["Li", "1a", 0, 0, 0], ["Li", "1c", 0, 0.5, 0], ["Li", "2i", 0.214, 0.3952, 0.4016], ["Li", "2i", 0.3883, 0.7941, 0.8104], ["Mn", "2i", 0.1985, 0.8951, 0.3988], ["Mn", "2i", 0.4008, 0.2998, 0.8017], ["O", "2i", 0.1182, 0.4179, 0.7047], ["O", "2i", 0.1222, 0.9598, 0.7003], ["O", "2i", 0.3251, 0.8373, 0.1261], ["O", "2i", 0.3267, 0.36, 0.092], ["O", "2i", 0.4792, 0.2438, 0.5123]], "relaxed_in": "r²SCAN+U (U = 1.7 eV on Mn)", "starting_structure": "a calculated one from the Alexandria database"}, "values": {"electron_mass_mₑ": 3.3, "electron_masses_by_direction_mₑ": {"at 10° from b": 1.8, "at 15° from the normal to the bc plane": 2.9, "normal to the ab plane": "over 50"}, "electron_density_of_states_mass_mₑ": 3.7, "effective_density_of_conduction_states_at_300_K_per_cm3": 1.8e+20, "distance_to_the_next_conduction_band_of_its_spin_eV": 0.1, "hole_mass_mₑ": 13, "hole_masses_by_direction_mₑ": {"at 11° from b": 7.1, "at 19° from the normal to the ab plane": 16, "at 28° from [10−1]": 33}, "hole_density_of_states_mass_mₑ": 9.7, "effective_density_of_valence_states_at_300_K_per_cm3": 7.6e+20, "distance_to_the_next_valence_band_of_its_spin_eV": 0.0}, "ground_state": {"method": "r²SCAN+U", "program": "dft", "energy_above_hull_meV_per_atom": 30, "magnetic_order": "antiferromagnetic"}, "notes_on_the_results": {"notes": ["Electrons: 1.79 mₑ at 10° from b, 2.85 at 15° from the normal to the bc plane and 130 normal to the ab plane, with a harmonic mean of 3.27. Their density-of-states mass, with all bands and valleys, is 3.71 mₑ. At the edge's own wavevector, the next band of its spin lies 0.14 eV higher. Among the states within 0.1 eV of the edge, that vertical distance falls to about 0.10 eV.", "The gap of these bands, 1.46 eV, is well under HSE06's, 2.74, but HSE06 can overstate the gaps of such compounds, so either may be the nearer.", "The magnetic cell is twice as large as the crystal's primitive cell. That folds the bands, so the next band can be the same one, brought from another wavevector."], "on_the_method": {"known_error": "We have no test on magnets or on bands as narrow as its electrons' and holes', whose masses depend strongly on the functional and the U, and whose real carriers often hop as small polarons."}}, "run_times": {"this_property": ["r²SCAN+U single point with band energies, 5 runs (40 atoms, 126 k-points, spin-polarised): from 70 s (bands at 85 k-points) to 5.5 min (bands at 320 k-points) on 16 vCPUs, summing to 12 min.", "BoltzTraP2, band interpolation and Boltzmann transport (40 atoms, 10 bands, 338 irreducible k-points): 10 s on 4 vCPUs (AMD EPYC).", "Together these used 3.3 vCPU-hours."]}}